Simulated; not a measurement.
{"property": "hyperfine couplings of a paramagnetic defect, as ESR and ENDOR would see them", "host": "β-Ga₂O₃", "formula": "Ga2O3", "defect": "Cr on a site of Ga", "symbol": "Cr_Ga", "charge": 2, "spin_S": "1/2", "lies_on": "site 1 of Ga's 2 kinds (4 O at a mean 1.84 Å in the crystal)", "method": "Every coupling is calculated by DFT, and not measured, in the plane-wave PAW program VASP 6.6.1 (a patched build), with the tensors as in Szász, Hornos, Marsman and Gali (Phys. Rev. B 88, 075202). Each is under its method's name: the screened hybrid HSE06; DD-PBE0, an unscreened hybrid with a share of 1/ε∞ = 0.265 of exact exchange (with ε∞ from r²SCAN in our DFT code); the meta-GGA r²SCAN; or the GGA PBEsol. With less exact exchange a trapped carrier tends to spread further. The cell has 170 sites, on r²SCAN's lattice from our DFT code, with the Γ point alone, a cutoff of 405 eV and the PAW files Cr_pv, Ga_d_GW and O. The starting structure and the spin came from an earlier search over sites, shapes and spins, in r²SCAN and HSE06 in our DFT code. HSE06 relaxed it at that spin, aiming at forces under 0.05 eV/Å. Each method was then made self-consistent at that one structure and spin, from HSE06's orbitals. The contact term includes VASP's perturbative term for the core's polarisation at Cr and O, which VASP finds with a GGA's potential in every method. It leaves out the frozen core's polarisation at Ga. The calculation is scalar-relativistic, with no spin–orbit coupling, and so has no g shift and no orbital term. It has no vibrations either. Nuclear spins, moments and abundances are from EasySpin's table, after Stone (IAEA INDC(NDS)-0658 and 0650).", "lab_check": "For transition-metal guests' own nuclei, the method missed its check against 28 measured couplings: HSE06's median error in a coupling's size was 39%, with 8 within 30%. DD-PBE0's was 39%, r²SCAN's 51% and PBEsol's 48%. Even the 16 d³ and d⁵ ions of V to Fe, which have little orbital moment, were all too small in size in HSE06, by 30 to 57%. The 5 d⁷ and d⁸ ions of Co, Ni and Cu, whose orbital term is left out, were all too large, by 15 to 216%. For nuclei other than transition-metal guests' own, the method passed its check against 73 measured couplings of 45 centres: HSE06's median error in a coupling's size was 7%, with 65 within 30%. DD-PBE0's was 7%, r²SCAN's 10% and PBEsol's 19%. HSE06's median error in 16 measured quadrupole couplings' sizes was 8%, and 58 of 71 centres had the point group of their source's model. Signs weren't checked, and many of the measured values were read from abstracts or from others' tables. Another 8 measured centres have no finished calculation.", "known_error": "In tests in HSE06 on a few centres, the largest coupling of the atom with the most spin changed by up to 7% in a cell twice as large (5 centres, in SiC, AlN, Si₃N₄ and HfO₂), by up to 3% with a higher cutoff and finer grids (9 centres), and by under 1% when relaxed further (10). In the first two of those tests, weaker couplings changed by up to 11% and 6%. All of those were at the Γ point. For five more centres in smaller cells of InGaZnO₄, In₂O₃ and ZnO, three of them at a mean-value point, the higher cutoff and finer grids changed none by over 4%. In narrower gaps the spin reaches further, and the errors are larger: for Se⁺ in Si, in PBEsol, 512 sites on a mesh changed the nearest Si's coupling by about 20%, and a weaker one by over a factor of two. Each PAW file was tested on a few small radicals or free ions, against all-electron X2C in PySCF in the same functional, with the coupling's operator by our own code. Each isotope below has VASP's error in a for the worst test with s-like spin, and for the worst with pure p or d spin, whose a comes from polarisation alone, where there was such a test. Those errors are percentages of the all-electron HSE06 value, and a positive one lies on the side away from zero. With p or d spin, much of r²SCAN's and PBEsol's difference from HSE06 in a is this error in the core's treatment, so b and the atoms' spins compare the functionals more fairly. The field gradients weren't tested in that way. Quadrupole couplings of B, Zn, Ga, Ge and In may be somewhat off. Searching 47 defects again, with three times the random moves, found a state that was over 0.1 eV lower at 5 of their 154 stable charges (3%), all in oxides.", "definitions": "Couplings are for H = S·A·I, with the state's whole spin S, and include the sign of the isotope's magnetic moment. The isotropic part a is the contact term. The axial part b is half of the dipolar principal value of largest size, so an axial tensor has a + 2b along its axis and a − b across it. At g = 2, 28.0 MHz splits a line by 1 mT. Vzz is the electric field gradient's principal value of largest size, and η is |Vxx − Vyy|/|Vzz|. In the methods other than HSE06, b and Vzz are from the principal values whose axes lie nearest to HSE06's. An atom's spin is the net spin, in electrons, of all the space that is nearer to it than to any other atom, so a vacancy's is shared among its neighbours. The parts by angular momentum are those within its PAW sphere, which misses much of a diffuse orbital and can take in some of a neighbour's. Places are in Å from the defect's middle. They and the axes are in the Cartesian frame of the primitive cell below. A small v is a vacancy.", "notes": ["Spin lies in the d shell of Cr. Except in high-spin d⁵ and octahedral d³, the missing orbital term can change its couplings by up to a factor of three, or even their sign."], "structure_in_HSE06": {"in_words": "One Cr lies on a 4-fold site of Ga, with 4 O at 1.67 to 1.71 Å.", "atoms_as_element_x_y_z_spin": ["Cr 0.00 0.00 0.00 1.00", "O 0.41 0.00 1.62 0.00", "O 1.20 0.00 -1.18 -0.01", "O -0.93 1.41 -0.27 0.00", "O -0.93 -1.41 -0.27 0.00"]}, "spin_on_all_atoms_by_element": {"HSE06": {"Cr": 1.0, "Ga": 0.02, "O": -0.02}, "DD-PBE0": {"Cr": 1.0, "Ga": 0.02, "O": -0.03}, "r²SCAN": {"Cr": 0.98, "Ga": 0.03, "O": -0.01}, "PBEsol": {"Cr": 0.89, "Ga": 0.04, "O": 0.07}}, "isotopes": {"⁵³Cr": {"I": "3/2", "γ/2π_MHz/T": -2.411, "Q_barn": -0.15, "natural_abundance_percent": 9.501, "tests_on_radicals": {"with pure d spin": {"all_electron_a_in_HSE06_MHz": 62.9, "VASP's_error_percent": {"HSE06": 1, "r²SCAN": 27, "PBEsol": 7}}}}, "⁶⁹Ga": {"I": "3/2", "γ/2π_MHz/T": 10.248, "Q_barn": 0.171, "natural_abundance_percent": 60.108, "tests_on_radicals": {"with s-like spin": {"all_electron_a_in_HSE06_MHz": 1783, "VASP's_error_percent": {"HSE06": -1, "r²SCAN": -3, "PBEsol": 0}}, "with pure p spin": {"all_electron_a_in_HSE06_MHz": -310, "VASP's_error_percent": {"HSE06": 22, "r²SCAN": 31, "PBEsol": 5}}, "VASP's_error_in_b_in_HSE06_percent": -2}}, "¹⁷O": {"I": "5/2", "γ/2π_MHz/T": -5.774, "Q_barn": -0.0256, "natural_abundance_percent": 0.038, "tests_on_radicals": {"with s-like spin": {"all_electron_a_in_HSE06_MHz": -275, "VASP's_error_percent": {"HSE06": 3, "r²SCAN": 15, "PBEsol": 6}}, "with pure p spin": {"all_electron_a_in_HSE06_MHz": -58.8, "VASP's_error_percent": {"HSE06": 5, "r²SCAN": 69, "PBEsol": 19}}, "VASP's_error_in_b_in_HSE06_percent": 2}}}, "about_the_shells": "No symmetry was imposed on the runs. The approximate point group has those of the crystal's operations that keep the nearby atoms within 0.07 Å (0.2 Å in a flexible network, if its bonds match), and the main spins and their couplings within 15%, in HSE06 or on a mesh if one was run. Spins and tensors are averaged over it, since the supercell and its k-point often have less symmetry than the defect. Where they split like nuclei by more than that, the group found is too low. A shell is the nuclei of one element that lie about as far from the defect's middle and whose principal values match within about 5% of the largest, by symmetry or by chance. Its values are their mean, and its place, neighbours and axis are those of one of them. Only the defect's own atoms, those with the most spin and the most strongly coupled are given, and none that lies nearly as close to the defect's image in the next cell. The values are for one frozen structure, whose spin can be gathered on fewer atoms than ESR finds. A real centre that hops or tunnels between like distortions shows their average, and one on another of the host's sites may differ.", "approximate_point_group": "Cs", "shells": [{"nucleus": "⁵³Cr", "count": 1, "role": "the defect's own and the one with the most spin in HSE06", "place_Å": "0.00 0.00 0.00", "neighbours": "4 O at 1.67 to 1.71 Å", "spin_on_each_atom": {"HSE06": 0.998, "DD-PBE0": 1.001, "r²SCAN": 0.982, "PBEsol": 0.889}, "spin_in_its_sphere_in_HSE06": {"s": 0.021, "p": 0.005, "d": 0.987}, "isotropic_a_MHz": {"HSE06": 16.0, "DD-PBE0": 16.2, "r²SCAN": 11.4, "PBEsol": 15.6}, "core's_part_of_a_in_HSE06_MHz": 52.7, "axial_b_MHz": {"HSE06": -23.1, "DD-PBE0": -23.3, "r²SCAN": -19.7, "PBEsol": -21.6}, "principal_values_in_HSE06_MHz": [57.3, -30.3, 21.0], "axis_of_b_in_HSE06": "0.97 0.00 0.26", "quadrupole_coupling_eQVzz/h_MHz": {"HSE06": 14.8, "DD-PBE0": 15.0, "r²SCAN": 13.0, "PBEsol": 11.8}, "η_in_HSE06": 0.65}, {"nucleus": "⁶⁹Ga", "count": 2, "place_Å": "0.03 -3.06 -0.01", "from_the_nearest_atom_with_the_most_spin_Å": 3.06, "neighbours": "4 O at 1.82 to 1.92 Å", "spin_on_each_atom": {"HSE06": 0.005, "DD-PBE0": 0.005, "r²SCAN": 0.006, "PBEsol": 0.007}, "spin_in_its_sphere_in_HSE06": {"s": 0.002, "p": 0.004, "d": 0.001}, "isotropic_a_MHz": {"HSE06": 37.8, "DD-PBE0": 36.8, "r²SCAN": 53.9, "PBEsol": 67.2}, "axial_b_MHz": {"HSE06": 3.27, "DD-PBE0": 3.25, "r²SCAN": 3.69, "PBEsol": 4.0}, "principal_values_in_HSE06_MHz": [44.3, 34.6, 34.5], "axis_of_b_in_HSE06": "-0.40 0.91 -0.13", "quadrupole_coupling_eQVzz/h_MHz": {"HSE06": 36.4, "DD-PBE0": 36.5, "r²SCAN": 35.2, "PBEsol": 34.9}, "η_in_HSE06": 0.61}, {"nucleus": "⁶⁹Ga", "count": 2, "place_Å": "-3.02 1.50 -0.66", "from_the_nearest_atom_with_the_most_spin_Å": 3.44, "neighbours": "6 O at 1.91 to 2.13 Å", "spin_on_each_atom": {"HSE06": 0.004, "DD-PBE0": 0.004, "r²SCAN": 0.005, "PBEsol": 0.007}, "spin_in_its_sphere_in_HSE06": {"s": 0.002, "p": 0.002, "d": 0.001}, "isotropic_a_MHz": {"HSE06": 28.2, "DD-PBE0": 27.3, "r²SCAN": 42.6, "PBEsol": 57.1}, "axial_b_MHz": {"HSE06": 2.02, "DD-PBE0": 2.0, "r²SCAN": 2.25, "PBEsol": 2.62}, "principal_values_in_HSE06_MHz": [32.2, 26.4, 25.9], "axis_of_b_in_HSE06": "0.98 -0.16 0.14", "quadrupole_coupling_eQVzz/h_MHz": {"HSE06": 19.0, "DD-PBE0": 19.1, "r²SCAN": 18.0, "PBEsol": 17.4}, "η_in_HSE06": 0.74}, {"nucleus": "¹⁷O", "count": 1, "place_Å": "0.41 0.00 1.62", "from_the_nearest_atom_with_the_most_spin_Å": 1.67, "neighbours": "1 Cr at 1.67 Å and 2 Ga at 2.14 to 2.15 Å", "spin_on_each_atom": {"HSE06": 0.001, "DD-PBE0": 0.0, "r²SCAN": 0.005, "PBEsol": 0.023}, "spin_in_its_sphere_in_HSE06": {"p": -0.007}, "isotropic_a_MHz": {"HSE06": -1.82, "DD-PBE0": -1.81, "r²SCAN": -3.46, "PBEsol": -2.08}, "core's_part_of_a_in_HSE06_MHz": -0.67, "axial_b_MHz": {"HSE06": -10.5, "DD-PBE0": -10.6, "r²SCAN": -10.3, "PBEsol": -9.17}, "principal_values_in_HSE06_MHz": [-22.8, 9.04, 8.34], "axis_of_b_in_HSE06": "0.95 0.00 -0.31", "quadrupole_coupling_eQVzz/h_MHz": {"HSE06": 4.14, "DD-PBE0": 4.15, "r²SCAN": 3.81, "PBEsol": 3.59}, "η_in_HSE06": 0.45}, {"nucleus": "¹⁷O", "count": 2, "place_Å": "-0.93 -1.41 -0.27", "from_the_nearest_atom_with_the_most_spin_Å": 1.71, "neighbours": "1 Cr at 1.71 Å and 2 Ga at 1.92 to 2.13 Å", "spin_on_each_atom": {"HSE06": -0.002, "DD-PBE0": -0.003, "r²SCAN": 0.001, "PBEsol": 0.018}, "spin_in_its_sphere_in_HSE06": {"s": -0.001, "p": -0.014}, "isotropic_a_MHz": {"HSE06": 4.75, "DD-PBE0": 4.85, "r²SCAN": 1.73, "PBEsol": 3.39}, "core's_part_of_a_in_HSE06_MHz": -1.77, "axial_b_MHz": {"HSE06": -9.98, "DD-PBE0": -10.0, "r²SCAN": -9.41, "PBEsol": -8.66}, "principal_values_in_HSE06_MHz": [19.4, -15.2, 10.0], "axis_of_b_in_HSE06": "0.89 -0.41 0.23", "quadrupole_coupling_eQVzz/h_MHz": {"HSE06": 3.08, "DD-PBE0": 3.08, "r²SCAN": 2.98, "PBEsol": 2.88}, "η_in_HSE06": 0.97}, {"nucleus": "¹⁷O", "count": 1, "place_Å": "1.20 0.00 -1.18", "from_the_nearest_atom_with_the_most_spin_Å": 1.69, "neighbours": "1 Cr at 1.69 Å and 1 Ga at 2.14 Å", "spin_on_each_atom": {"HSE06": -0.014, "DD-PBE0": -0.015, "r²SCAN": -0.008, "PBEsol": 0.007}, "spin_in_its_sphere_in_HSE06": {"s": -0.001, "p": -0.02}, "isotropic_a_MHz": {"HSE06": 1.67, "DD-PBE0": 1.75, "r²SCAN": 0.25, "PBEsol": 0.46}, "core's_part_of_a_in_HSE06_MHz": -2.9, "axial_b_MHz": {"HSE06": -8.8, "DD-PBE0": -8.87, "r²SCAN": -8.7, "PBEsol": -7.26}, "principal_values_in_HSE06_MHz": [-15.9, 11.8, 9.09], "axis_of_b_in_HSE06": "0.58 0.00 0.82", "quadrupole_coupling_eQVzz/h_MHz": {"HSE06": 2.66, "DD-PBE0": 2.68, "r²SCAN": 2.33, "PBEsol": 2.07}, "η_in_HSE06": 0.99}, {"nucleus": "⁶⁹Ga", "count": 1, "place_Å": "3.27 0.00 -0.63", "from_the_nearest_atom_with_the_most_spin_Å": 3.33, "neighbours": "6 O at 1.90 to 2.14 Å", "spin_on_each_atom": {"HSE06": 0.002, "DD-PBE0": 0.002, "r²SCAN": 0.002, "PBEsol": 0.002}, "spin_in_its_sphere_in_HSE06": {"s": 0.001, "p": 0.001}, "isotropic_a_MHz": {"HSE06": 11.4, "DD-PBE0": 11.2, "r²SCAN": 16.0, "PBEsol": 18.0}, "axial_b_MHz": {"HSE06": 1.07, "DD-PBE0": 1.06, "r²SCAN": 1.13, "PBEsol": 1.24}, "principal_values_in_HSE06_MHz": [13.5, 10.5, 10.2], "axis_of_b_in_HSE06": "1.00 0.00 0.05", "quadrupole_coupling_eQVzz/h_MHz": {"HSE06": -11.2, "DD-PBE0": -11.3, "r²SCAN": -10.6, "PBEsol": -10.4}, "η_in_HSE06": 0.67}, {"nucleus": "⁶⁹Ga", "count": 2, "place_Å": "0.04 -1.59 3.01", "from_the_nearest_atom_with_the_most_spin_Å": 3.4, "neighbours": "6 O at 1.91 to 2.14 Å", "spin_on_each_atom": {"HSE06": 0.001, "DD-PBE0": 0.001, "r²SCAN": 0.001, "PBEsol": 0.001}, "isotropic_a_MHz": {"HSE06": 8.89, "DD-PBE0": 8.92, "r²SCAN": 10.5, "PBEsol": 7.87}, "axial_b_MHz": {"HSE06": 0.45, "DD-PBE0": 0.45, "r²SCAN": 0.48, "PBEsol": 0.47}, "principal_values_in_HSE06_MHz": [9.79, 8.54, 8.33], "axis_of_b_in_HSE06": "0.11 -0.48 0.87", "quadrupole_coupling_eQVzz/h_MHz": {"HSE06": 24.2, "DD-PBE0": 24.3, "r²SCAN": 23.4, "PBEsol": 23.0}, "η_in_HSE06": 0.41}], "agreement_between_methods": {"about": "Each is against HSE06. The overlap is 1 − Σ|s − s′|/Σ(|s| + |s′|) over all atoms, and is 1 where their spins are the same. The counts and the mean are over the shells above that have a principal value of 5 MHz or more in HSE06, and the mean is of the changes' sizes, in the principal value whose axis lies nearest to that of HSE06's largest. DD-PBE0 has nearly HSE06's share of exact exchange in this host, so their agreement is little test.", "DD-PBE0": {"overlap_of_the_atoms'_spins": 1.0, "shells_with_the_same_sign_of_a": "8 of 8", "same_strongest_shell": true, "mean_change_in_the_largest_principal_value_percent": 1}, "r²SCAN": {"overlap_of_the_atoms'_spins": 0.98, "shells_with_the_same_sign_of_a": "8 of 8", "same_strongest_shell": false, "mean_change_in_the_largest_principal_value_percent": 22}, "PBEsol": {"overlap_of_the_atoms'_spins": 0.89, "shells_with_the_same_sign_of_a": "8 of 8", "same_strongest_shell": false, "mean_change_in_the_largest_principal_value_percent": 34}}, "host_crystal": {"space_group": "C2/m", "primitive_cell_Å": ["0.0000 3.0398 0.0000", "-1.3888 0.0000 5.6410", "6.1283 -1.5199 0.0022"], "supercell_matrix": [[-2, -2, -1], [-4, 1, 0], [1, -1, -2]], "nearest_image_Å": 12.6}, "run_times": ["a rough start in PBEsol or PBEsol+U, an HSE06 relaxation, and the couplings in HSE06 and then in the three other methods, in VASP (170 atoms): 11,810 s on 32 vCPUs (AMD EPYC)."]}